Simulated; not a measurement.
{"formula": "Zn2SnSiAs4", "space_group": "I-42m", "property": "surface energy and band edges", "of": {"face": "(1 0 1)", "termination": "half a plane of Sn, with As at 0.71 Å beneath it as cut"}, "method": {"name": "r²SCAN on a slab, with HSE06 for the band edges that are marked so", "program": "dft", "known_error": "In our tests on ten faces, ionisation energies were on average 0.4 eV off in HSE06 and 0.8 in r²SCAN, and up to 1.1 and 1.7 too low (MgO), and seven faces' affinities 0.3 and 0.4 eV off on average, and up to 0.9 and 1.2; the surface energy is untested."}, "notes": ["The cut leaves half of one plane on each side, and a face that ends in a whole plane can have very different values.", "The cut breaks 5.5 Sn–As (2.64 Å) and 5.5 Zn–As (2.44 Å) bonds per nm², for the two new faces together.", "The slab is bare and stoichiometric. A learned potential (PET-OMat) chose its cut and starting positions, from which r²SCAN relaxed it, with its middle held. A reconstruction may have been missed.", "The values leave out spin–orbit coupling."], "caution": "Some of these results are doubtful; see the notes after them.", "values": {"surface_energy_J_per_m2": 0.84, "ionisation_energy_eV": 4.7, "electron_affinity_eV": 4.31, "ionisation_energy_hse06_eV": 4.87, "electron_affinity_hse06_eV": 4.12, "gap_at_face_eV": 0.38, "tensile_surface_stress_averaged_over_directions_N_per_m": 2.0, "outer_atoms_move_out_from_slab_middle_A": {"Sn": -0.54}}, "structure": {"cell": {"a": 5.702, "c": 11.432}, "sites": [["Zn", "4d", 0, 0.5, 0.25], ["Sn", "2a", 0, 0, 0], ["Si", "2b", 0, 0, 0.5], ["As", "8i", 0.2297, 0.2297, 0.3697]], "relaxed_in": "r²SCAN", "starting_structure": "a calculated one from the Alexandria database", "slab": {"atoms": 64, "thickness_A": 20.4, "surface_cell": {"a": 5.7, "b": 12.78, "gamma": 90.0}}}, "ground_state": {"method": "r²SCAN", "program": "dft", "energy_above_hull_meV_per_atom": 15, "magnetic_order": "none"}, "notes_on_the_results": {"notes": ["Relaxing moves As atoms by up to 1.1 Å, so the values are of a face that has rearranged, and may no longer end as it was cut.", "Another cut of this face gives 0.89 J/m², as the mean of its two sides.", "The remaining notes are on the crystal's structure and ground state.", "In r²SCAN, a gap as narrow as this crystal's is often half the real one, or less."]}, "run_times": {"this_property": ["The learned potential PET-OMat, first guess at the structure, which DFT may not use (8 atoms): 9 s on 4 vCPUs (Intel Xeon).", "The learned potential PET-OMat, screening and relaxations of candidate slabs, 3 runs (at most 128 atoms): from 44 s (1 face) to 5.8 min (13 faces) on 16 vCPUs (AMD EPYC), summing to 7.5 min.", "r²SCAN relaxation in a fixed cell, 11 runs (cell with vacuum): from 14 s (24 atoms, 16 k-points, 4 steps) to 85 s (24 atoms, 16 k-points, 15 steps) on 16 vCPUs, summing to 9.0 min.", "r²SCAN single point, 11 runs: from 13 s (8 atoms, 150 k-points) to 2.0 min (8 atoms, 1,040 k-points) on 4 vCPUs (AMD EPYC), summing to 7.3 min.", "r²SCAN single point, 14 runs (cell with vacuum): from 11 s (32 atoms, 25 k-points) to 86 s (32 atoms, 80 k-points) on 16 vCPUs (AMD EPYC), summing to 9.5 min.", "r²SCAN single point with band energies, 4 runs (cell with vacuum): from 32 s (32 atoms, 25 k-points, bands at 28 k-points) to 2.4 min (64 atoms, 15 k-points, bands at 18 k-points) on 16 vCPUs (AMD EPYC), summing to 5.8 min.", "r²SCAN single point with band energies, 2 runs (8 atoms, bands at 1 k-point): 7 s (75 k-points) and 11 s (5×5×5 k-mesh) on 4 vCPUs (AMD EPYC).", "HSE06 single point with band energies (8 atoms, 75 k-points, bands at 2 k-points): 17 s on 16 vCPUs (AMD EPYC).", "HSE06 single point, 5 runs (cell with vacuum): from 54 s (24 atoms, 9 k-points) to 2.8 min (48 atoms, 6 k-points) on 16 vCPUs (AMD EPYC), summing to 7.0 min.", "Together these used 11 vCPU-hours.", "These runs were for 5 cuts of its faces together."]}}